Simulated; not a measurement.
{"formula": "NiNb2O6", "space_group": "P321", "property": "lattice thermal conductivity", "of": {"temperature_K": 600}, "method": {"name": "the phonons' Boltzmann equation with three-phonon, four-phonon and isotope scattering but none by spins, and wave-like tunnelling between branches, on forces from r²SCAN+U", "program": "The DFT code, phono3py 4.13 and FourPhonon 1.3, with our own scripts for the force constants", "known_error": "In our test of r²SCAN near 300 K on 7 crystals with such strongly damped phonons, it was typically a factor of 1.4 from the measured value, and mostly too low. None of those was a metal or a magnet, or held hydrogen."}, "notes": ["The crystal is taken as perfectly ordered, and any mixing of its elements on one kind of site, as in a solid solution, would usually lower the conductivity, and greatly if their masses differ widely.", "The conductivity is a mean over directions, for the perfect lattice as it is at 0 K, whether or not that survives to this temperature.", "The force constants were fitted to the forces in 26 randomly displaced supercells, with Born charges found by perturbation theory with PBEsol+U, on the crystal as relaxed in that, with a U of 6.2 eV on Ni.", "The strongest bonds set the cubic forces' share, which says little of a loosely held atom.", "The carriers' medians are weighted by the heat that each mode carries, and that of the free path needn't be the product of the other two. These medians follow whichever modes still carry the heat, so more scattering can raise them.", "Branches are counted from the lowest at each wavevector.", "The phonons' mesh has 225 wavevectors, and a listed mode's share of the heat is that of all its equivalent wavevectors together. The modes nearest Γ also stand for the longer waves that the mesh misses, so their shares, and those of the lowest frequencies, depend on the mesh.", "Tunnelling between branches is in the conductivity, and is left out of the shares of the heat and of the medians.", "An element's sites are numbered in the order in which the structure lists them.", "The heat capacity and the diffusivity too are the vibrations' alone.", "Wavevectors q are in the reciprocal axes of the conventional cell.", "The remaining notes are on the crystal's structure and ground state.", "In our tests on oxides of divalent Mn or Ni, the gap in r²SCAN with a U was mostly too narrow, by up to 1.8 eV.", "r²SCAN+U can choose the wrong magnetic order, or give one to a crystal that really has none."], "caution": "Some of these results are doubtful; see the notes after them.", "values": {"conductivity_W_per_m_K": 2.7, "conductivity_by_axis_W_per_m_K": {"a": 2.5, "b": 2.5, "c": 2.9}, "isotopically_pure_conductivity_W_per_m_K": 2.7, "conductivity_in_100_nm_grains_W_per_m_K": 2.4, "conductivity_by_axis_within_one_100_nm_grain_W_per_m_K": {"a": 2.2, "b": 2.2, "c": 2.6}, "frequency_below_which_heat_is_carried_in_100_nm_grains_cm-1": {"50%": 71, "90%": 237}, "percent_of_heat_by_the_lowest_three_branches_in_100_nm_grains": 53, "lattice_thermal_diffusivity_mm2_per_s": 0.77, "isochoric_heat_capacity_MJ_per_m3_K": 3.47, "heat_carriers": {"median_free_path_nm": 14, "median_speed_km_per_s": 3.4, "median_lifetime_ps": 3.7, "percent_of_heat_capacity_that_carries_half_the_heat": 0.27}, "frequency_below_which_heat_is_carried_cm-1": {"50%": 64, "90%": 212}, "percent_of_heat_by_frequency_cm-1": {"0 to 50": 34, "50 to 100": 36, "100 to 150": 13, "150 to 200": 5, "200 to 250": 5, "250 to 300": 2, "over 300": 5}, "percent_of_heat_by_branch": {"1": 28, "2": 19, "3": 11, "4": 18, "5": 2, "6": 3, "7 to 81": 19}, "modes_that_carry_the_most_heat": [{"branch": 4, "at": "q = (1/5, 0, 0)", "equivalent_wavevectors": 6, "frequency_cm-1": 64, "speed_km_per_s": 7.0, "lifetime_ps": 5.6, "percent_of_heat": 12.7}, {"branch": 1, "at": "q = (1/5, 0, 0)", "equivalent_wavevectors": 6, "frequency_cm-1": 34, "speed_km_per_s": 3.7, "lifetime_ps": 17, "percent_of_heat": 10.8}, {"branch": 3, "at": "q = (0, 0, 1/9)", "equivalent_wavevectors": 2, "frequency_cm-1": 59, "speed_km_per_s": 7.2, "lifetime_ps": 8.1, "percent_of_heat": 6.3}, {"branch": 1, "at": "q = (1/5, 0, 1/9)", "equivalent_wavevectors": 6, "frequency_cm-1": 43, "speed_km_per_s": 3.3, "lifetime_ps": 14, "percent_of_heat": 6.1}, {"branch": 1, "at": "q = (0, 1/5, 1/9)", "equivalent_wavevectors": 6, "frequency_cm-1": 44, "speed_km_per_s": 3.4, "lifetime_ps": 13, "percent_of_heat": 5.8}, {"branch": 2, "at": "q = (1/5, 0, 0)", "equivalent_wavevectors": 6, "frequency_cm-1": 38, "speed_km_per_s": 4.0, "lifetime_ps": 3.8, "percent_of_heat": 2.9}, {"branch": 2, "at": "q = (0, 0, 1/9)", "equivalent_wavevectors": 2, "frequency_cm-1": 37, "speed_km_per_s": 4.3, "lifetime_ps": 9.6, "percent_of_heat": 2.7}, {"branch": 2, "at": "q = (1/5, 0, 1/9)", "equivalent_wavevectors": 6, "frequency_cm-1": 48, "speed_km_per_s": 3.8, "lifetime_ps": 4.5, "percent_of_heat": 2.5}], "heat_capacity_weighted_anharmonic_linewidth_percent_of_frequency": 6.7, "cubic_forces_at_classical_thermal_displacements_percent_of_harmonic": 21, "four_phonon_percent_of_heat_carrying_phonons_scattering": 12, "tunnelling_percent_of_conductivity": 45}, "structure": {"cell": {"a": 8.652, "c": 4.584}, "sites": [["Ni", "1a", 0, 0, 0], ["Ni", "2d", "1/3", "2/3", 0.4912], ["Nb", "3e", 0.6305, 0, 0], ["Nb", "3f", 0.2961, 0, 0.5], ["O", "6g", 0.1043, 0.5441, 0.7381], ["O", "6g", 0.1089, 0.881, 0.7632], ["O", "6g", 0.2115, 0.7794, 0.2563]], "relaxed_in": "r²SCAN+U (U = 2.4 eV on Ni)", "starting_structure": "a calculated one from the Alexandria database"}, "ground_state": {"method": "r²SCAN+U", "program": "dft", "energy_above_hull_meV_per_atom": 17, "magnetic_order": "antiferromagnetic"}, "notes_on_the_results": {"notes": ["The forces are those of the antiferromagnetic state that was calculated, at 0 K. Its spins then have less symmetry than the crystal, so the fit averages the force constants over their domains, and misses the harmonic forces by 0.3%. Heat that the spins carry is left out, and so is their scattering of phonons. That scattering would lower the lattice's part, above all where the spins are disordered. In our test at 300 K, MnF₂, MnO and MnTe, and NiO and Fe₂O₃ with a U, came out at 0.7 to 1.4 times their measured conductivities, but Cr₂O₃ at 3.4 times.", "The conductivity would be 8% higher without four-phonon scattering, and unchanged in the relaxation-time approximation.", "Our own correction for the longest sound waves, which phono3py's mesh samples poorly, gives 12% of the conductivity.", "The grains' walls are taken to scatter every phonon. The conductivity in grains includes 1.2 W/(m K) of tunnelling, which was calculated again with the walls' scattering added to the modes' widths. The values by axis within one grain include tunnelling.", "Tunnelling isn't calculated again for the mean values without four-phonon scattering and with one isotope of each element, but is held at 1.2 W/(m K).", "By the fitted force constants, the lowest optical mode at Γ is 55 cm⁻¹, moving the atoms mostly perpendicular to c, with 90% of its kinetic energy on Nb (46% on Nb1 and 44% on Nb2); and the lowest mode of the waves that double the cell, at M, is 63 cm⁻¹, moving the atoms mostly perpendicular to c, with 94% of its kinetic energy on Nb (48% on Nb1 and 46% on Nb2). A mode can be low because its atoms are heavy, so these shares needn't show which atom is held most loosely. But a separate calculation by frozen waves gave 14 cm⁻¹ for the lowest optical mode at Γ and 26 cm⁻¹ for the lowest mode of the waves that double the cell. So at least one of the two calculations is off there, and the conductivity may be too.", "At 600 K its phonons are strongly damped. Heat then also shifts their frequencies, which is left out, and can change the value by a third or more.", "In its harmonic spectrum, by frozen waves, a mode at Γ or on the zone's boundary is too soft, beside the calculation's noise, to be sure of its frequency or that it's real.", "The remaining notes are on the crystal's structure and ground state.", "The crystal lies 17 meV per atom above another structure of this formula, a measured one (COD 2002316) in space group Pbcn."]}, "run_times": {"this_property": ["Drawing of randomly displaced supercells: 4 s on 4 vCPUs (AMD EPYC).", "r²SCAN+U single point, 30 runs (spin-polarised): from 42 s (216 atoms, 1 k-point) to 5.2 min (270 atoms, 4 k-points) on 16 vCPUs, summing to 58 min.", "PBEsol+U single point, 2 runs (54 atoms, spin-polarised): 19 s (18 k-points) and 50 s (81 k-points) on 16 vCPUs (AMD EPYC).", "PBEsol+U relaxation (54 atoms, 18 k-points, spin-polarised, 6 steps): 38 s on 16 vCPUs (AMD EPYC).", "PBEsol+U single point with band energies, 2 runs (54 atoms, 81 k-points, spin-polarised): 1.9 min (bands at 52 k-points) and 2.1 min (bands at 46 k-points) on 16 vCPUs (AMD EPYC).", "PBEsol+U DFPT permittivity and Born charges with their ground state (54 atoms, 36 k-points, further k-points of its own for the field's response, spin-polarised): 3.8 min on 16 vCPUs (AMD EPYC).", "phono3py and FourPhonon, phonon Boltzmann transport with three-phonon scattering and randomly sampled four-phonon processes, after a fit of force constants to given forces (27 atoms, 225 three-phonon q-points): 6.5 min on 16 vCPUs (AMD EPYC).", "Together these used 20 vCPU-hours."]}}